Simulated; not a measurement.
{"formula": "C8H4F3N", "space_group": "P2_1/c", "property": "doping limits", "method": {"name": "r²SCAN+rVV10 supercells of the charged native defects, at one k-point, corrected for their size, and set against HSE06's band edges", "program": "VASP 6.6.1, with our DFT code for the band edges and the permittivity, and pydefect 0.10.1 for the correction", "known_error": "Where two crystals' limits differed by 0.75 eV or more, the one with the lower value had reached the higher measured carrier density in 26 of 26 p-type pairs, mostly against three oxides, and 36 of 47 n-type ones, and in wide gaps the limits can be too hopeful by 0.7 eV or more."}, "notes": ["A limit is the Fermi level at which the first of these native defects costs nothing, and says nothing of whether a dopant dissolves or is shallow. The growth may be as rich in F as the element is at 0 K, and isn't limited by the hot gas.", "The remaining notes are on the crystal's structure and ground state.", "In a crystal of molecules, the gap in r²SCAN+rVV10 was typically 35 to 45% narrower than by G₀W₀ in our tests."], "caution": "Some of these results are doubtful; see the notes after them.", "structure": {"cell": {"a": 7.926, "b": 5.893, "c": 15.403, "beta": 109.05}, "sites": [["C", "4e", 0.1589, 0.2392, 0.071], ["C", "4e", 0.1654, 0.1869, 0.4162], ["C", "4e", 0.2034, 0.1166, 0.5075], ["C", "4e", 0.2115, 0.0487, 0.3549], ["C", "4e", 0.2838, 0.5937, 0.037], ["C", "4e", 0.2931, 0.6593, 0.8847], ["C", "4e", 0.3274, 0.7315, 0.9747], ["C", "4e", 0.3415, 0.6936, 0.317], ["H", "4e", 0.0982, 0.1528, 0.894], ["H", "4e", 0.1837, 0.1012, 0.2842], ["H", "4e", 0.3106, 0.6482, 0.1074], ["H", "4e", 0.3877, 0.6049, 0.4966], ["N", "4e", 0.1241, 0.1209, 0.1226], ["F", "4e", 0.1957, 0.6113, 0.2517], ["F", "4e", 0.4359, 0.6915, 0.7728], ["F", "4e", 0.4404, 0.5131, 0.3572]], "relaxed_in": "r²SCAN+rVV10", "starting_structure": "a measured one from the Crystallography Open Database"}, "values": {"host_band_gap_eV": 4.77, "p_type_limit_above_valence_band_eV": null, "n_type_limit_below_conduction_band_eV": null, "growth_for_these_limits": "the only one that competing phases leave"}, "ground_state": {"method": "r²SCAN+rVV10", "program": "our DFT code", "energy_above_hull_meV_per_atom": 314, "magnetic_order": "none"}, "notes_on_the_results": {"notes": ["The limits are from vacancies of C, H, N and F; interstitial C, H, N and F; the antisites C on H, C on N, C on F, H on C, H on N, H on F, N on C, N on H, N on F, F on C, F on H and F on N. Of the sites of C and H, only three each were calculated. Net charges are in brackets, with any spin. The elements' usual charges are no guide here, so each is taken with its electrons paired at growing charges of both signs, up to one that is too great for it, and beyond 4 only as far as its ions' full charges lead. Unpaired electrons are tried where one of those states has a level for them. A listed state needn't be the defect's stable one anywhere in the gap, and at a high charge may include carriers that the host traps beside it. A defect that rebuilds its bonds in a way that wasn't calculated may cost less, which would make a limit too hopeful. The supercell has 128 atoms, and its images lie 9.9 Å apart. There, at one mean-value k-point, away from Γ, VASP relaxed 418 defect structures with PBEsol, and then, with r²SCAN+rVV10, each defect's best at each charge that it held. A relaxation stops, often at its first step in the second functional, once it is predicted to gain under 4 meV more in the first or 8 meV in the second, and that gain is counted. One that runs out of steps may have up to 50 meV left. The size correction (after Kumagai and Oba) uses a static permittivity of 2.7 to 3.2 by axis.", "Aligned by the mean electrostatic potential, HSE06's valence-band top lies 0.36 eV below r²SCAN+rVV10's, and its conduction-band bottom 0.41 eV above r²SCAN+rVV10's, whose gap is 4.00 eV with the supercell's settings. HSE06 can make a gap this wide too narrow, and both limits too hopeful. In our tests the limits were up to 0.7 eV too hopeful in main-group oxides and nitrides, and the gaps fell shortest in salts, while those of titanates and a tantalate were about right. The chemical potentials are bounded by the crystal's competing phases, calculated in our DFT code with r²SCAN+rVV10 at 0 K, and by H₂ and N₂ at 1000 K and 1 bar, with free energies from CODATA and the NIST-JANAF tables. Any lower form of its own formula is ignored. These energies put the crystal 313 meV per atom above its competing phases of other formulas, so it is taken as level with them, which narrows the chemical potentials' range or fixes them. No growth is in equilibrium with so unstable a crystal. Its own atoms' chemical potentials are on average 0.31 eV higher than those that are used, and one element's may be many times that, which could shift a limit either way.", "p-type limit: not settled, since a calculation gave no energy for F on N (2+), which might pin first. The structures that did settle put it at 1.68 eV or more, counted from the valence-band top into the gap. With the Fermi level at that value, N on C (+) costs nothing. This is with chemical potentials, counted from the elements at 0 K, of 0.00 eV for C, −0.89 eV for H, 0.00 eV for N and −2.54 eV for F, in equilibrium with elemental C, solid CF₄ from the Materials Project and solid NH₄(HF)₃F from the Materials Project. By these energies the crystal can't form from H₂ and N₂ at 1000 K and 1 bar (−0.71 eV for H and −1.03 eV for N).", "In that growth, with the Fermi level at the valence-band top, the formation energies, in the order in which the donors would pin it, are −1.68 eV for N on C (+), −0.79 eV for the H vacancy (+), −0.39 eV for interstitial H (+), 0.29 eV for the F vacancy (+), 0.42 eV for F on C (+), 0.48 eV for N on H (+, spin 1/2), 0.48 eV for H on C (+), 1.17 eV for N on H (2+), 1.89 eV for H on N (2+), 1.03 eV for interstitial F (+), 1.20 eV for H on N (+, spin 1/2), 1.25 eV for C on F (+), 1.33 eV for the C vacancy (+, spin 1/2), 2.69 eV for the C vacancy (2+), 1.39 eV for C on H (+, spin 1), 3.21 eV for N on F (2+), 3.85 eV for interstitial C (2+), 2.25 eV for N on F (+, spin 1/2), 2.28 eV for interstitial N (+), 2.94 eV for C on N (+) and 3.08 eV for interstitial C (+, spin 1/2). Where a defect costs more at a greater charge, by these energies it never takes that charge with the Fermi level in the gap. For the N vacancy (+), a lower form of interstitial C (2+), a lower form of interstitial F (+), C on H (3+), C on F (3+), a lower form of N on F (2+) and F on C (3+) there is only a rough estimate from PBEsol, by which each would pin the Fermi level later. N on C (+) has 1 H at 1.02 Å, where C had 1 H at 1.08 Å.", "n-type limit: not settled, since the atoms didn't settle around one form of H on C (−) and one form of F on C (−), which might pin first. The structures that did settle put it at 0.70 eV or more, counted from the conduction-band bottom into the gap. With the Fermi level at that value, F on C (−) costs nothing. This is in the same growth.", "In that growth, with the Fermi level at the conduction-band bottom, the formation energies, in the order in which the acceptors would pin it, are −0.70 eV for F on C (−), 0.07 eV for interstitial F (−), 0.34 eV for interstitial H (−), 0.57 eV for N on C (−), 1.61 eV for N on F (2−), 0.87 eV for the C vacancy (−, spin 1/2), 1.00 eV for the H vacancy (−), 1.09 eV for the F vacancy (−), 1.17 eV for H on C (−), 2.37 eV for N on H (2−), 1.26 eV for N on H (−, spin 1/2), 1.62 eV for C on H (−), 3.33 eV for F on N (2−), 1.75 eV for N on F (−, spin 1/2), 1.90 eV for interstitial N (−), 1.93 eV for F on N (−, spin 1/2), 4.28 eV for H on N (2−), 2.25 eV for C on N (−), 4.65 eV for interstitial C (2−), 2.85 eV for H on N (−, spin 1/2), 3.35 eV for interstitial C (−, spin 1/2), 3.80 eV for the N vacancy (−) and 5.28 eV for C on F (−). Where a defect costs more at a greater charge, by these energies it never takes that charge with the Fermi level in the gap. For the C vacancy (2−), a lower form of interstitial N (−), a lower form of C on F (−) and C on F (3−) there is only a rough estimate from PBEsol, by which each would pin the Fermi level later. F on C (−) has 1 C at 1.35 Å, where C had 1 N at 1.16 Å and 1 C at 1.42 Å (of which 1 N is now 3.10 Å away), and lies 0.7 Å off the site, and one N atom has moved 2.0 Å away from the defect's site.", "The C vacancy (4+), the C vacancy (3+), the H vacancy (3+), the H vacancy (2+), the N vacancy (3+), the N vacancy (2+), the F vacancy (3+), the F vacancy (2+), interstitial C (4+), interstitial C (3+), interstitial H (3+), interstitial H (2+), interstitial N (3+), interstitial N (2+), interstitial F (3+), interstitial F (2+), C on H (2+), C on N (3+), C on N (2+), C on F (5+), C on F (4+), H on C (3+), H on C (2+), H on N (4+), H on N (3+), H on F (2+), H on F (+), N on C (3+), N on C (2+), N on H (4+), N on H (3+), N on F (4+), N on F (3+), F on H (2+), F on H (+), F on N (4+) and F on N (3+) are left out, since each doesn't hold that charge here, and takes electrons from the valence band or from distant atoms. The C vacancy (4−), the C vacancy (3−), the H vacancy (3−), the H vacancy (2−), the N vacancy (3−), the N vacancy (2−), the F vacancy (3−), the F vacancy (2−), interstitial C (4−), interstitial C (3−), interstitial H (3−), interstitial H (2−), interstitial N (3−), interstitial N (2−), interstitial F (3−), interstitial F (2−), C on H (3−), C on H (2−), C on N (3−), C on N (2−), H on C (3−), H on C (2−), H on N (4−), H on N (3−), H on F (2−), H on F (−), N on C (3−), N on C (2−), N on H (4−), N on H (3−), N on F (4−), N on F (3−), F on C (3−), F on C (2−), F on H (2−), F on H (−), F on N (4−) and F on N (3−) are left out, since each doesn't hold that charge here, and gives electrons to the conduction band or to distant atoms. Whether a defect holds a charge was tested only in PBEsol or r²SCAN, so a state that is left out might be held with the Fermi level between r²SCAN's band edge and HSE06's. One of the runs for each of F on C (+) and F on C (3+) gave no usable energy, so a cheaper form may have been missed. A hole or an electron in a wide orbital that is made of a band's own states is taken to move with that band's edge from r²SCAN to HSE06. The formation energies above include that change, which is 0.73 eV for N on F (2+), 0.36 eV for N on F (+, spin 1/2), 0.81 eV for interstitial C (2−), 0.81 eV for H on N (2−) and 0.81 eV for F on N (2−).", "The remaining notes are on the crystal's structure and ground state.", "Its volume ends 7% smaller than in the measured structure from which it began. The calculation leaves out thermal and zero-point expansion."]}, "run_times": {"this_property": ["Our DFT code, r²SCAN single point, 2 runs (64 atoms): 9 s (18 k-points) and 19 s (60 k-points) on 16 vCPUs (AMD EPYC).", "Our DFT code, r²SCAN single point with band energies, 4 runs (64 atoms): from 13 s (32 k-points, bands at 4 k-points) to 37 s (18 k-points, bands at 89 k-points) on 16 vCPUs (AMD EPYC), summing to 1.7 min.", "Our DFT code, HSE06 single point with band energies (64 atoms, 8 k-points, bands at 2 k-points): 3.9 min on 16 vCPUs (AMD EPYC).", "Our DFT code, r²SCAN DFPT Γ-point phonons, permittivity and Born charges with their ground state (64 atoms, 18 k-points, further k-points of its own for the field's response): 2.9 min on 16 vCPUs (AMD EPYC).", "pydefect, finite-size charge corrections, 459 runs: 2 to 4 s each on 4 vCPUs, summing to 17 min.", "Our DFT code, r²SCAN DFPT permittivity and Born charges with their ground state (64 atoms, 18 k-points, further k-points of its own for the field's response): 52 s on 16 vCPUs (Intel Xeon).", "Our DFT code, RPA@r²SCAN dielectric matrix at one q-point with its ground state (64 atoms, 2 k-points, 2,837 empty bands, 100 eV screening cutoff): 5.6 min on 16 vCPUs (Intel Xeon).", "Our DFT code, DD-RSH-CAM single point (64 atoms, 8 k-points): 2.1 min on 16 vCPUs (AMD EPYC).", "Our DFT code, DD-RSH-CAM's screened stand-in single point with band energies (64 atoms, 8 k-points, bands at 2 k-points): 3.3 min on 16 vCPUs (AMD EPYC).", "Its runs, timed or not, include those on the perfect crystal, and any on an element, but not those behind its hull of competing phases."]}}